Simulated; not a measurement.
{"formula": "Ni9Pt2Sb", "space_group": "P4/mmm", "property": "orbital make-up of the electronic states", "method": {"name": "r²SCAN, with Löwdin's projections of the states", "program": "our DFT code", "known_error": "In our tests on 61 crystals, our DFT code and VASP agreed within 0.05 eV on a centre and 1 point on a share nine times in ten, but another choice of orbitals often changes a share by 10 to 60% of itself, and typically moves a centre by 0.1 eV, or by 0.3 for an early metal's d and 0.7 for a metal's p."}, "notes": ["Our DFT code projects the states on free atoms' orbitals, made orthogonal by Löwdin's method, and our own script averages over energy, so counts and shares are approximate.", "A shell's centre is the mean energy of the middle 80% of its filled states, over all its element's atoms, and its marks are the means around their 10% and 90% points. Its count includes its share of the bonds, so a formally empty shell has one too.", "Energies are from the Fermi level, and states are counted down to −12 eV, or −17 for Sb 5s and Sb 5p. A shell may have gaps between its marks, so its centre is a mean and needn't be a level. Weight in a distant band can pull a mark far out, and the centre too.", "Densities of states are of both spins, and are converged to about 5%, except beside narrow peaks and in dips. Those at the Fermi level are averaged over about 0.1 eV, so beside a steep edge they take in its tail.", "The rest of the states lies in shells that aren't named, such as most elements' outer s, or in no orbital, as between the atoms. Most metals' empty p shells aren't projected on, so their neighbours' counts and shares take in part of that weight.", "These states are calculated without spin–orbit coupling, which would split Pt 5d and Sb 5p.", "The remaining notes are on the crystal's structure and ground state.", "r²SCAN can give a metal moments that are too large, or that the real one lacks, and can choose the wrong order."], "caution": "The crystal's structure or ground state is in some doubt; see the notes after the results.", "structure": {"cell": {"a": 3.656, "c": 10.872}, "sites": [["Ni", "1a", 0, 0, 0], ["Ni", "2e", 0, 0.5, 0.5], ["Ni", "2g", 0, 0, 0.3341], ["Ni", "4i", 0, 0.5, 0.1704], ["Pt", "2h", 0.5, 0.5, 0.3371], ["Sb", "1c", 0.5, 0.5, 0]], "relaxed_in": "r²SCAN", "starting_structure": "a calculated one from the Alexandria database"}, "values": {"filled_shells": {"Ni 3d": {"electrons_per_atom": 8.8, "centre_eV": -2.07, "lower_mark_eV": -4.2, "upper_mark_eV": -0.7}, "Pt 5d": {"electrons_per_atom": 9.1, "centre_eV": -3.91, "lower_mark_eV": -5.7, "upper_mark_eV": -1.0}, "Sb 5s": {"electrons_per_atom": 1.6, "centre_eV": -11.11, "lower_mark_eV": -12.7, "upper_mark_eV": -5.0}, "Sb 5p": {"electrons_per_atom": 3.6, "centre_eV": -5.4, "lower_mark_eV": -7.6, "upper_mark_eV": -2.2}}, "states_at_the_fermi_level_per_eV_per_atom": 1.12, "mean_states_per_eV_per_atom_in_ranges_from_the_fermi_level": {"−1.5 to 0 eV": 1.79, "−0.3 to 0 eV": 1.09, "0 to 0.3 eV": 1.0, "0 to 1.5 eV": 0.59}, "shares_at_the_fermi_level_percent": {"Ni 3d": 85, "Pt 5d": 7, "Sb 5p": 2, "the rest": 6}, "states_at_the_fermi_level_per_eV_per_atom_of_its_element": {"Ni 3d": 1.27, "Pt 5d": 0.49, "Sb 5s": 0.053, "Sb 5p": 0.27}}, "ground_state": {"method": "r²SCAN", "program": "our DFT code", "energy_above_hull_meV_per_atom": 36, "magnetic_order": "ferromagnetic", "kind_of_order_is_decided_in_this_method": false}, "notes_on_the_results": {"notes": ["Within 1.5 eV of the Fermi level the density of states, per eV and atom and averaged over about 0.1 eV, is highest (2.66) at −1.05 eV. Within 1.5 eV of the Fermi level it is lowest (0.31) at the upper end of that range.", "The remaining notes are on the crystal's structure and ground state.", "The magnetic order is undecided, since the lowest states are too close to rank with confidence."]}, "run_times": {"this_property": ["Our DFT code, r²SCAN single point with density of states (12 atoms, 400 k-points, 1,944-point k-mesh for the density of states, spin-polarised): 51 s on 16 vCPUs (AMD EPYC)."]}}